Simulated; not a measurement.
{"material": "amorphous SiO₂/largely crystalline HfO₂ with an oxide layer of Po, at 3.6×10¹⁴ cations/cm²", "family": "thinner and thicker dipole layers between amorphous silica and largely crystalline hafnia", "design": {"dopant": "Po", "codopant": null, "share": 50, "cations": 4}, "added_cations_1e14_per_cm2": {"Po": 3.63}, "method": "Learned potentials made this structure. NEP89 quenched the two films, and PET-MAD relaxed them, and then, with every mass set to 25 u, melted the middle of the stack at 5000 K, held it at 3200 K for 4.5 ps, cooled it to 1400 K in 9 ps and then to 100 K, and relaxed it. r²SCAN at 500 eV (PAW, Γ point, dipole correction) then relaxed it for up to 12 steps, towards 0.12 eV/Å. Atoms tagged 0 stayed where the potentials put them, and those tagged 2 moved as one body. The undoped stacks' and crystalline oxides' values were calculated beforehand in the DFT code, with the same PAW files. A threshold shift is the vacuum step of a blank, which is the same stack with a layer of HfO₂, less this stack's. The blank's layer has as many cations as this one. What HSE06 adds to the blank is taken from a blank with eight. No cell was tested for whether bonds still join the silica to the hafnia.", "check_against_measurements": "At this dose the method failed its check. With La, Al and Y, mean shifts from the blank were 0.165 V off, where predicting no shift gives 0.166, though the three came out in the measured order. From the stack with no layer, which wasn't the check's zero, they were 0.05 V off. The measured values were interpolated or scaled from other doses, and the other elements and quantities are unchecked at this one. No measured shift was compared for Po.", "limits": "There is no silicon channel, gate metal or fixed charge, and the layer was put at the interface by hand. The potentials have no explicit long-range electrostatics. PET-MAD's energies favour large dipoles more than r²SCAN's do, so it probably exaggerates differences between layers. The slab's free faces can set its gap. The melt's height is fixed by an assumed volume for each oxide, which the added thickness mostly repeats.", "note": "This is one small glass. Its step scatters from glass to glass by 0.6 to 1.2 V, depending on the layer, so only the mean of many is a prediction. A state's shares are as the DFT code divides it among the atoms, and another division would give other shares.", "zero_of_the_shifts": "The blank only adds HfO₂ to HfO₂, which should shift nothing, yet its vacuum step lies 0.21 ± 0.05 V from that of the stack with no layer, for an unknown cause. So the zero of these shifts is unsure by about that much, and those from the blank were mostly more negative than the measured ones.", "threshold_shift_of_all_cells_V": {"mean": -0.795, "standard_error": 0.072, "cells": 125, "mean_from_the_stack_with_no_layer": -0.567}, "r2SCAN": {"vacuum_step_hafnia_less_silica_eV": -0.923, "slab_gap_eV": 3.447, "highest_filled_state_shares": {"O": 0.95, "Si": 0.0, "Hf": 0.05, "Po": 0.0}, "lowest_empty_state_shares": {"O": 0.45, "Si": 0.0, "Hf": 0.12, "Po": 0.43}, "threshold_shift_V": -0.491, "largest_force_left_eV_per_angstrom": 0.114, "dopants": {"Po": {"effective_coordination_number": 4.08, "oxygen_bond_angstrom": 2.114, "share_of_its_oxygens_on_Si": 0.5, "share_of_its_oxygens_on_Hf": 0.61}}, "Si_O_Si_bridges": 38, "oxygens_on_one_Si": 20, "O_O_bonds": 0}, "structure_from_the_learned_potentials": {"cell_angstrom": [10.5, 10.5, 28.0], "elements": "O O O O O Si Si Si Si O Si Si O O O O O O O O Si Si O O Si Si O O O O Si O O Si Si O O Si O O Si Si Si Si O Si O O O O O O Si Si O O O Si O O O O O Si O O O O O Si O O Hf O Hf Hf Hf Hf O O O O O O O O O O O Hf O O O O O O O O O O O O O O Hf Hf Hf O O O O O Hf Hf Hf O O O O O Hf Hf Hf Hf Hf Hf O Hf O Hf Hf O O O O O Hf Hf O O Hf O O O O O O O Po O O O Po O Po Po", "tags": "011010011110010011100101011000111100001111111011100001110000000000111001221111211121211221222121121212211212212121211212122122221122111121222112111111111111", "positions_angstrom": [[1.5, 6.109, 8.742], [2.222, 3.746, 11.066], [8.56, 1.656, 12.319], [9.453, 1.032, 5.415], [0.922, 8.08, 12.811], [4.208, 8.184, 6.42], [9.647, 2.476, 6.21], [3.051, 5.895, 15.218], [10.201, 8.26, 11.747], [3.918, 9.481, 10.943], [8.007, 4.772, 9.654], [3.072, 6.487, 8.609], [7.533, 4.379, 8.112], [2.061, 7.167, 15.076], [8.498, 3.562, 5.797], [2.8, 2.696, 7.734], [2.239, 1.375, 10.015], [4.67, 5.027, 11.908], [5.723, 7.639, 11.511], [9.347, 2.106, 7.773], [7.524, 4.675, 6.525], [0.901, 8.18, 14.452], [7.769, 8.031, 7.854], [6.529, 5.855, 13.23], [6.704, 9.218, 7.884], [0.022, 6.682, 9.065], [8.995, 7.313, 12.213], [3.265, 4.152, 5.65], [8.193, 6.123, 6.141], [9.105, 8.671, 5.614], [2.032, 2.193, 11.391], [6.553, 3.202, 13.004], [9.253, 0.708, 9.902], [8.056, 0.92, 15.449], [9.963, 10.041, 5.927], [0.976, 9.902, 5.407], [5.645, 8.907, 6.699], [2.952, 1.328, 8.599], [5.983, 0.524, 11.174], [3.043, 1.688, 12.556], [8.051, 3.27, 12.36], [4.423, 8.459, 12.092], [9.711, 0.91, 11.427], [5.97, 6.044, 11.681], [0.149, 7.824, 10.242], [2.338, 2.895, 6.178], [9.79, 9.846, 11.921], [3.547, 6.605, 10.15], [9.435, 5.566, 9.525], [3.351, 7.867, 7.774], [0.69, 3.065, 6.046], [9.98, 10.101, 7.549], [4.397, 5.188, 6.288], [5.05, 10.309, 10.061], [5.9, 9.172, 9.275], [6.921, 0.534, 14.337], [5.934, 4.643, 6.085], [2.359, 10.478, 6.022], [3.961, 5.355, 7.857], [3.424, 9.337, 5.6], [2.252, 0.192, 7.655], [2.692, 1.472, 5.428], [4.458, 0.77, 8.863], [8.807, 7.499, 6.747], [10.143, 7.243, 7.61], [4.354, 6.725, 5.674], [0.511, 1.762, 11.759], [8.168, 3.555, 10.721], [6.863, 5.677, 10.392], [9.003, 0.622, 8.33], [7.481, 0.161, 7.901], [3.467, 7.435, 12.822], [3.934, 4.913, 22.164], [5.084, 3.162, 22.589], [7.929, 8.427, 18.513], [5.382, 2.453, 17.145], [0.554, 6.512, 17.019], [0.28, 10.22, 17.088], [10.334, 3.171, 22.593], [4.284, 8.909, 16.061], [6.509, 8.502, 17.035], [1.524, 3.264, 18.983], [2.642, 3.169, 22.539], [10.122, 7.221, 14.931], [5.404, 4.913, 20.775], [9.213, 9.955, 18.498], [2.373, 5.284, 16.593], [5.403, 8.414, 20.772], [10.33, 10.17, 22.588], [8.5, 6.364, 13.902], [7.888, 10.169, 22.538], [7.93, 8.418, 20.581], [5.405, 1.416, 20.77], [1.241, 2.698, 14.505], [2.639, 10.166, 22.535], [9.157, 6.878, 17.854], [7.045, 1.19, 16.731], [2.683, 1.421, 20.58], [7.411, 6.309, 15.783], [2.681, 8.42, 20.576], [1.514, 1.435, 16.668], [5.081, 10.165, 22.585], [5.079, 6.663, 22.587], [9.096, 10.292, 15.874], [5.315, 4.173, 14.201], [1.269, 10.171, 21.062], [2.529, 1.648, 18.5], [7.932, 4.917, 20.583], [10.33, 6.667, 22.589], [4.299, 2.529, 15.166], [7.887, 6.672, 22.538], [7.415, 8.234, 14.132], [6.522, 3.165, 21.063], [8.056, 1.22, 18.533], [1.272, 3.172, 21.064], [4.076, 7.09, 18.325], [9.906, 4.762, 16.506], [7.934, 1.42, 20.582], [6.584, 10.051, 18.972], [7.891, 3.169, 22.54], [5.802, 7.848, 15.258], [3.932, 8.414, 22.161], [9.182, 8.418, 22.166], [3.142, 5.333, 18.568], [6.518, 6.665, 21.064], [9.185, 4.917, 22.167], [2.638, 6.67, 22.531], [3.937, 1.415, 22.164], [1.363, 6.251, 18.832], [10.435, 2.889, 16.065], [6.52, 10.166, 21.063], [0.153, 8.42, 20.776], [4.271, 0.695, 17.792], [6.694, 2.814, 18.744], [1.427, 0.002, 18.856], [3.985, 3.46, 18.131], [9.186, 1.42, 22.167], [4.714, 9.016, 17.92], [0.155, 1.424, 20.776], [2.683, 4.915, 20.578], [1.267, 6.669, 21.06], [6.208, 3.922, 15.991], [8.856, 2.283, 15.085], [0.153, 4.919, 20.774], [4.662, 6.142, 15.349], [0.805, 8.384, 17.24], [1.057, 9.681, 14.996], [8.846, 4.466, 13.163], [2.686, 5.656, 11.835], [9.657, 1.957, 17.681], [6.808, 6.652, 18.888], [3.129, 4.832, 13.981], [7.071, 9.888, 12.693], [5.153, 9.265, 13.37], [2.672, 1.297, 14.572], [7.794, 5.289, 17.532]]}, "structure_after_r2SCAN": {"cell_angstrom": [10.5, 10.5, 28.0], "elements": "O O O O O Si Si Si Si O Si Si O O O O O O O O Si Si O O Si Si O O O O Si O O Si Si O O Si O O Si Si Si Si O Si O O O O O O Si Si O O O Si O O O O O Si O O O O O Si O O Hf O Hf Hf Hf Hf O O O O O O O O O O O Hf O O O O O O O O O O O O O O Hf Hf Hf O O O O O Hf Hf Hf O O O O O Hf Hf Hf Hf Hf Hf O Hf O Hf Hf O O O O O Hf Hf O O Hf O O O O O O O Po O O O Po O Po Po", "tags": "011010011110010011100101011000111100001111111011100001110000000000111001221111211121211221222121121212211212212121211212122122221122111121222112111111111111", "positions_angstrom": [[1.5, 6.109, 8.742], [2.134, 3.776, 10.943], [8.59, 1.653, 12.275], [9.453, 1.032, 5.415], [0.928, 7.94, 12.687], [4.208, 8.184, 6.42], [9.647, 2.476, 6.21], [2.992, 5.677, 15.091], [10.182, 8.243, 11.685], [3.89, 9.454, 10.91], [8.034, 4.748, 9.629], [3.072, 6.487, 8.609], [7.533, 4.379, 8.112], [2.012, 6.943, 14.92], [8.498, 3.562, 5.797], [2.8, 2.696, 7.734], [2.205, 1.355, 9.985], [4.651, 4.971, 11.795], [5.702, 7.594, 11.424], [9.347, 2.106, 7.773], [7.524, 4.675, 6.525], [0.926, 8.039, 14.332], [7.769, 8.031, 7.854], [6.446, 5.87, 13.196], [6.704, 9.218, 7.884], [0.022, 6.674, 9.048], [8.924, 7.353, 12.12], [3.265, 4.152, 5.65], [8.193, 6.123, 6.141], [9.105, 8.671, 5.614], [2.022, 2.227, 11.324], [6.555, 3.199, 12.861], [9.264, 0.664, 9.899], [8.074, 0.924, 15.213], [9.963, 10.041, 5.927], [0.976, 9.902, 5.407], [5.645, 8.907, 6.699], [2.952, 1.328, 8.599], [5.986, 0.462, 11.166], [3.091, 1.785, 12.453], [8.065, 3.244, 12.263], [4.407, 8.406, 12.03], [9.736, 0.89, 11.416], [5.937, 6.0, 11.623], [0.126, 7.849, 10.178], [2.338, 2.895, 6.178], [9.827, 9.831, 11.928], [3.534, 6.618, 10.142], [9.455, 5.548, 9.517], [3.351, 7.867, 7.774], [0.69, 3.065, 6.046], [9.98, 10.101, 7.549], [4.397, 5.188, 6.288], [5.037, 10.292, 10.048], [5.892, 9.155, 9.265], [6.944, 0.549, 14.102], [5.934, 4.643, 6.085], [2.359, 10.478, 6.022], [3.961, 5.355, 7.857], [3.424, 9.337, 5.6], [2.252, 0.192, 7.655], [2.692, 1.472, 5.428], [4.458, 0.77, 8.863], [8.807, 7.499, 6.747], [10.143, 7.243, 7.61], [4.354, 6.725, 5.674], [0.537, 1.735, 11.746], [8.202, 3.485, 10.625], [6.9, 5.631, 10.394], [9.003, 0.622, 8.33], [7.481, 0.161, 7.901], [3.506, 7.36, 12.804], [3.9, 4.745, 21.935], [5.05, 2.994, 22.36], [7.838, 8.252, 18.29], [5.378, 2.259, 16.971], [0.495, 6.361, 16.889], [0.288, 10.074, 16.842], [10.3, 3.004, 22.364], [4.158, 8.669, 15.846], [6.384, 8.322, 16.83], [1.512, 3.126, 18.722], [2.608, 3.002, 22.311], [10.092, 7.158, 14.784], [5.371, 4.745, 20.546], [9.138, 9.755, 18.11], [2.276, 5.028, 16.414], [5.37, 8.247, 20.544], [10.297, 10.003, 22.359], [8.474, 6.341, 13.811], [7.855, 10.001, 22.31], [7.897, 8.251, 20.352], [5.371, 1.248, 20.541], [1.213, 2.626, 14.355], [2.606, 9.998, 22.307], [9.115, 6.716, 17.701], [7.067, 1.027, 16.523], [2.65, 1.254, 20.352], [7.374, 6.18, 15.631], [2.648, 8.252, 20.347], [1.519, 1.3, 16.454], [5.048, 9.997, 22.357], [5.045, 6.495, 22.359], [9.23, 10.359, 15.48], [5.283, 4.051, 14.095], [1.236, 10.003, 20.834], [2.518, 1.488, 18.284], [7.899, 4.749, 20.354], [10.296, 6.5, 22.36], [4.274, 2.403, 15.028], [7.854, 6.504, 22.31], [7.403, 8.204, 14.069], [6.489, 2.998, 20.834], [8.054, 1.041, 18.326], [1.239, 3.004, 20.836], [3.997, 6.871, 18.09], [9.856, 4.657, 16.319], [7.9, 1.253, 20.353], [6.56, 9.899, 18.752], [7.858, 3.001, 22.311], [5.713, 7.664, 15.045], [3.898, 8.246, 21.932], [9.148, 8.25, 21.938], [3.085, 5.102, 18.37], [6.485, 6.497, 20.835], [9.152, 4.75, 21.938], [2.604, 6.502, 22.303], [3.904, 1.247, 21.935], [1.331, 6.098, 18.648], [10.423, 2.798, 15.929], [6.487, 9.999, 20.834], [0.12, 8.252, 20.548], [4.238, 0.518, 17.54], [6.69, 2.653, 18.529], [1.397, -0.156, 18.62], [3.986, 3.27, 17.944], [9.152, 1.252, 21.939], [4.594, 8.805, 17.694], [0.122, 1.256, 20.548], [2.649, 4.747, 20.35], [1.234, 6.501, 20.831], [6.208, 3.782, 15.866], [8.775, 2.363, 14.958], [0.12, 4.751, 20.546], [4.598, 5.916, 15.251], [0.794, 8.234, 17.008], [1.16, 9.541, 14.822], [8.836, 4.479, 13.021], [2.683, 5.611, 11.772], [9.651, 1.812, 17.506], [6.738, 6.469, 18.652], [3.084, 4.67, 13.814], [7.072, 9.773, 12.595], [5.161, 9.205, 13.287], [2.643, 1.233, 14.398], [7.746, 5.122, 17.344]]}, "run_times": ["melt and quench of 2 cells with the learned potential PET-MAD, 64 runs (156 atoms): 1,996 to 5,693 s each on 4 vCPUs (AMD EPYC, Intel Xeon).", "r²SCAN relaxation, 128 runs (156 atoms): 351 to 2,498 s each on 16 vCPUs (AMD EPYC, Intel Xeon).", "HSE06 single point, 4 runs (156 atoms): 860 to 1,402 s each on 16 vCPUs (AMD EPYC, Intel Xeon)."]}